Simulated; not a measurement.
{"formula": "Y5Ir2Ag2", "space_group": "Cmce", "property": "relaxed structure and formation energy", "method": {"name": "r²SCAN", "program": "dft", "known_error": "On alloys and other crystals with few anions or none in our tests, it missed measured formation enthalpies by 0.05 eV per atom and volumes by 1.5% on average. Its competing phases and elements may have used any of our builds. Put on one zero, their energies agreed within 0.13 meV per atom in nine of ten, but about one magnetic run in fifty ended in another state."}, "notes": ["A learned potential took the relaxation's first steps, and DFT finished it. No distortion of lower symmetry was looked for, except any that an order of spins or orbitals brings, so the crystal may be unstable against one.", "The values with spin–orbit coupling rest on a further run, with no atom moved. All the others leave it out.", "The hull is built from a list of measured and predicted phases of these elements, in the same method. Most of those were relaxed by a learned potential and then loosely by DFT, which in a few left the potential's cell as it was.", "In our tests the cohesive energies of 22 transition metals missed by 0.4 eV per atom on average, and a compound carries its elements' errors in proportion.", "The states at the Fermi level are averaged over about 0.1 eV.", "A label such as Y1 counts that element's sites, in the structure's order.", "The formation energy is relative to hcp Y (ferromagnetic in r²SCAN, unlike the real metal; the moments lower that metal by about 40 meV per Y atom), fcc Ir and fcc Ag.", "Our list of phases has no other structure of this formula, so none was compared."], "structure": {"cell": {"a": 15.485, "b": 7.401, "c": 7.636}, "sites": [["Y", "4a", 0, 0, 0], ["Y", "16g", 0.1264, 0.1721, 0.3264], ["Ir", "8f", 0, 0.1287, 0.6318], ["Ag", "8d", 0.212, 0, 0]], "relaxed_in": "r²SCAN", "before_relaxation": {"source": "a calculated one from the Alexandria database", "space_group": "Cmce", "cell": {"a": 15.586, "b": 7.48, "c": 7.652}, "sites": [["Y", "4a", 0, 0, 0], ["Y", "16g", 0.1251, 0.1703, 0.3286], ["Ir", "8f", 0, 0.1316, 0.6329], ["Ag", "8d", 0.2118, 0, 0]]}}, "values": {"formation_energy_eV_per_atom": -0.576, "energy_above_hull_meV_per_atom": 49, "cohesive_energy_eV_per_atom": 5.09, "band_gap_eV": 0.0, "states_at_fermi_level_per_eV_per_atom": 0.84, "unenhanced_sommerfeld_coefficient_mJ_per_K2_per_mol_of_atoms": 1.98, "density_g_per_cm3": 7.93, "volume_Å3_per_atom": 24.31, "magnetic_order": "none", "formation_energy_with_spin_orbit_eV_per_atom": -0.569, "band_gap_with_spin_orbit_eV": 0.0, "states_at_fermi_level_with_spin_orbit_per_eV_per_atom": 0.83, "dimensions_of_bonding": 3, "is_polar": false, "nearest_neighbours_Å": {"Ir–Ir": 2.77, "Y–Ir": 2.87, "Y–Ag": 3.07}, "neighbours": {"Y1": "4 Ir (2 at 2.93 and 2 at 2.97 Å), 2 Ag at 3.28 Å and 8 Y (4 at 3.39 and 4 at 3.42 Å)", "Y2": "3 Ir (1 at 2.87, 1 at 2.98 and 1 at 3.06 Å), 3 Ag (1 at 3.07, 1 at 3.10 and 1 at 3.11 Å) and 3 Y (1 at 3.39, 1 at 3.42 and 1 at 3.68 Å)", "Ir": "1 Ir at 2.77 Å and 8 Y at 2.87 to 3.06 Å", "Ag": "7 Y at 3.07 to 3.28 Å"}, "shortest_distances_of_other_pairs_Å": {"Ag–Ag": 3.88}, "lowest_mixture_of_other_formulas": [{"formula": "Y5Ir3", "space_group": "P4/ncc", "share_of_atoms": 0.444, "formation_energy_eV_per_atom": -0.832, "structure_is_from": "the Materials Project"}, {"formula": "Y4IrAg3", "space_group": "R-3m", "share_of_atoms": 0.444, "formation_energy_eV_per_atom": -0.493, "structure_is_by_analogy": true}, {"formula": "YAg", "space_group": "Pm-3m", "share_of_atoms": 0.111, "formation_energy_eV_per_atom": -0.323, "structure_is_from": "the Materials Project"}], "energy_above_that_mixture_meV_per_atom": 49}, "notes_on_the_results": {"notes": ["No lower state came from starting with parallel or opposed spins."]}, "run_times": {"relaxation_and_ground_state": ["The learned potential PET-MAD, first guess at the structure, which DFT may not use (18 atoms): 19 s on 4 vCPUs (AMD EPYC).", "r²SCAN single point, 3 runs (18 atoms): from 33 s (3×3×3 k-mesh, spin-polarised) to 43 s (96 k-points, light settings) on 4 vCPUs (Intel Xeon), summing to 1.9 min.", "r²SCAN single point, 17 runs: from 8 s to 32 s (both of those: 18 atoms, 90 k-points, spin-polarised, light settings) on 16 vCPUs, summing to 4.8 min.", "r²SCAN relaxation (18 atoms, 90 k-points, 7 steps): 15 s on 16 vCPUs (AMD EPYC).", "r²SCAN single point with band energies (18 atoms, 120 k-points, bands at 122 k-points): 18 s on 16 vCPUs (AMD EPYC).", "r²SCAN single point with density of states (18 atoms, 48 k-points, 384-point k-mesh for the density of states): 24 s on 16 vCPUs (Intel Xeon).", "r²SCAN+SOC single point with density of states (18 atoms, 48 k-points, 384-point k-mesh for the density of states): 38 s on 16 vCPUs (AMD EPYC).", "Together these used 1.9 vCPU-hours."]}}